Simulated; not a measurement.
{"subject": "A substitution in water: the Si–O bond of C=C[Si:1](OC)(OC)[O:2]C, attacked in water by OH⁻, with 3 further water molecules", "context": "The etchant is met in TMAH, KOH and ammonia baths. Clusters and etchants are crossed systematically, so this needn't be a workable etch, and one step's rate isn't a film's etch rate.", "cluster_smiles": "C=C[Si:1](OC)(OC)[O:2]C", "etchant_smiles": "[OH-:3]", "numbered_atoms": "1 is the centre, 2 leaves it, and 3 or an atom like it attacks. Protons on N, O, S and halogens are free to move, so the names are of the starting forms.", "total_charge": -1, "method": {"search": "A learned potential (OrbMol-v2), with a correction for the solvent that we fitted to DFT, searched at random for the complexes, intermediates and saddles, with protons passing directly or by way of the other molecules. It kept only paths on which the named etchant breaks the named bond, though a water may bind the centre too, and which leave the cluster's other bonds whole. So an attack by another of the molecules, on another bond or on a capping group may be faster. Most of that search ran on a quicker network that we taught to copy the potential, which then refined the lowest. All structures are closed shells, so no path by way of radicals, or of the solid's own electrons and holes, was searched.", "structures_and_vibrations": "B3LYP-D4 in PySCF, in a C-PCM continuum of water with SMD's radii (but at least 2 Å for metals), then converged the lowest candidates, followed each saddle downhill to both its ends by relaxations in short steps, and gave the vibrations, by differences of its forces. Its basis is def2-SVP on H to F, and def2-TZVP on heavier atoms without the main groups' f functions, with diffuse functions on N, chalcogens and halogens. Every structure, vibration and energy here is from DFT or beyond. ", "energies": "Final energies are single points by PySCF, in the def2-TZVPD basis with density fitting, in SMD's continuum of water at 25 °C, with SMD18's radii for Br and I and at least 2 Å for each metal. Elements past Kr have def2's scalar-relativistic core potentials, and there is no other relativity, no spin–orbit coupling and no counterpoise correction. The second continuum is C-PCM, with 1.2 times the van der Waals radii (1.32 Å for H, and at least 2.4 Å for metals) and no surface tensions. The values in a vacuum are on the same structures. There most ions with two or more negative charges don't bind their last electrons, which only the basis holds in. CCSD(T) is a composite estimate of its basis limit in a vacuum, with ωB97M-V's solvation energy added: Hartree–Fock in quadruple zeta, MP2's correlation extrapolated from triple and quadruple zeta (both by PySCF), and Psi4's DLPNO-CCSD(T) less its local MP2 in triple zeta, with its normal cut-offs, but for a tight one on pairs and looser ones on triples. The bases are jun-cc-pV(n+d)Z for H, B to F and Al to Cl, cc-pwCVnZ for the d block, and aug-cc-pwCVnZ less its highest diffuse shell for the heavier p block, with core potentials from Cu on. The d block's outer cores and the heavier p block's d shells are correlated, and other cores are frozen. On 14 small reactions of ours, the local approximation was 0.014 eV (0.6% of their mean size) from canonical CCSD(T) on average, and at most 0.04 eV (3%), and bound every complex a little too weakly.", "charges_and_bond_orders": "Charges, Wiberg's bond orders (both in intrinsic atomic orbitals) and frontier levels are ωB97M-V's in SMD. Atoms are numbered by their lines in that point's own structure, and angles are in degrees.", "free_energies": "A free energy adds to each method's energy the zero-point and thermal terms of a rigid rotor and harmonic oscillator, with Grimme's free-rotor entropy for soft modes, at 1 mol/L. Each state is the lowest arrangement that was found for it, with no symmetry number or entropy of conformers, so values are for one bond. Changes of conformer and of hydrogen bonds, the moves of protons away from an intermediate's centre or within the reactants' and products' complexes, and a metal's uptake of water are all taken to be fast.", "barriers_and_rates": "The barrier is the largest rise in free energy along the path, from the separate reactants, their complex, or any intermediate that is reached before that rise's top. B3LYP-D4, with estimated thermal terms, judges which minima off the path are so reached. But where such a minimum seemed deep enough to raise the barrier, and its way in lay within about 30 kJ/mol of that top, ωB97M-V at 25 °C settles it for all methods. Every method's barrier is along the path that is lowest by ωB97M-V, which needn't be its own lowest. Rates are Eyring's, with no tunnelling or recrossing. The continuum is that of pure water at 25 °C at every temperature, which is a rough stand-in for a hot or concentrated bath, and its own entropy is counted in the energy. Bringing molecules together costs a gas's entropy here, so a barrier from the separate reactants probably grows too fast with temperature, by roughly 15 kJ/mol in 100 K, and these rates give no reliable activation energy."}, "known_errors": "These calculations missed their check against measurements, in every method. On 31 measured rates of molecules in water, ωB97M-V's barriers are 13 kJ/mol (17%) off on average, which is over a hundredfold in rate. It orders 49 of 53 clearly different pairs of molecules' rates rightly, but its differences are about as far off as the measured ones are large. Against 19 etch rates of Si, Ge and their compounds, each taken as one site's barrier, it's 27 kJ/mol (30%) off, and orders only 16 of 21 clear pairs rightly, so it doesn't predict selectivities. Its 22 activation energies are 30 kJ/mol (51%) too low on average. No molecule tested an oxidation, fluoride's attack on Si, or any bond of Si or Ge but Si–O, and nothing tested HfO₂, ZrO₂, a low-k film or any III–V compound but AlN. For Si–O bonds, ωB97M-V's barriers are 13 kJ/mol (19%) too high on average for four methylsiloxanes with H₃O⁺ and OH⁻, but 30 (30%) too low against six etch rates of silica. Water's own path also runs in such a bath, so a barrier above water's doesn't mean that this etchant slows the step. In our own tests, three new searches in place of the one, with an earlier and less thorough way of following them up, moved 102 barriers by 4 kJ/mol (6%) on average, 13 of them by over 10, and by at most 26. Converging and vibrating the structures again in a triple-zeta basis on every atom moved 21 smaller cases' barriers by 1.2 kJ/mol (1.4%) on average, and by at most 4. The forces leave out the grid's response. Adding it, on a finer grid, moved 34 structures' free energies by 0.3 kJ/mol on average (0.4% of a typical barrier), and by at most 3.", "separate_reactants": {"about": "The zero of every level is the cluster alone at 1 mol/L, and the etchant together with its waters at 1 mol/L, each in the continuum.", "cluster": {"centre": "Si3", "centre's_charge": 1.81, "centre's_neighbours": [{"atoms": "Si3–O8", "group": "O(C), which leaves", "length_ang": 1.643, "bond_order": 0.72, "charge": -0.77, "hydrogen_bonds_accepted": 0}, {"atoms": "Si3–C2", "group": "CH(C)", "length_ang": 1.842, "bond_order": 0.78, "charge": -0.62, "angle_from_the_leaving_atom": 112}, {"atoms": "Si3–O4", "group": "O(C)", "length_ang": 1.642, "bond_order": 0.73, "charge": -0.76, "hydrogen_bonds_accepted": 0, "angle_from_the_leaving_atom": 106}, {"atoms": "Si3–O6", "group": "O(C)", "length_ang": 1.636, "bond_order": 0.75, "charge": -0.76, "hydrogen_bonds_accepted": 0, "angle_from_the_leaving_atom": 112}], "highest_filled_eV": -10.245, "lowest_empty_eV": 1.066}, "etchant_with_its_waters": {"molecules": "OH⁻ + 3 H₂O", "highest_filled_eV": -9.85}}, "mechanism": "associative: the centre takes a new group, and the bond breaks afterwards", "lowest_path_found": [{"point": "the reactants' complex", "molecules": "SiC₅H₁₂O₃ + OH⁻ + 3 H₂O", "free_energy_at_25_C_kJ_per_mol": {"ωB97M-V": 33.8, "PBE0-D3(BJ)": 34.1, "r²SCAN-D4": 31.2, "LC-ωPBE-D3(BJ)": 38.8, "CCSD(T)": 34.4, "ωB97M-V in C-PCM": 38.3}, "energy_without_thermal_terms_by_ωB97M-V_kJ_per_mol": -35.0, "centre": "Si3", "centre's_charge": 1.81, "centre's_neighbours": [{"atoms": "Si3–O8", "group": "O(C), which leaves", "length_ang": 1.638, "bond_order": 0.73, "charge": -0.74, "hydrogen_bonds_accepted": 1}, {"atoms": "Si3–C2", "group": "CH(C)", "length_ang": 1.842, "bond_order": 0.78, "charge": -0.62, "angle_from_the_leaving_atom": 112}, {"atoms": "Si3–O4", "group": "O(C)", "length_ang": 1.642, "bond_order": 0.72, "charge": -0.73, "hydrogen_bonds_accepted": 1, "angle_from_the_leaving_atom": 107}, {"atoms": "Si3–O6", "group": "O(C)", "length_ang": 1.64, "bond_order": 0.73, "charge": -0.73, "hydrogen_bonds_accepted": 1, "angle_from_the_leaving_atom": 107}]}, {"point": "saddle 1", "what": "Between the two ends of its descents, Si3–O12 forms.", "unstable_mode_per_cm": "128i", "that_mode_mostly_changes": ["Si3–O12"], "free_energy_at_25_C_kJ_per_mol": {"ωB97M-V": 69.3, "PBE0-D3(BJ)": 75.6, "r²SCAN-D4": 65.6, "LC-ωPBE-D3(BJ)": 77.2, "CCSD(T)": 75.2, "ωB97M-V in C-PCM": 74.2}, "energy_without_thermal_terms_by_ωB97M-V_kJ_per_mol": 0.0, "centre": "Si3", "centre's_charge": 1.76, "centre's_neighbours": [{"atoms": "Si3–O8", "group": "O(C), which leaves", "length_ang": 1.66, "bond_order": 0.7, "charge": -0.72, "hydrogen_bonds_accepted": 1}, {"atoms": "Si3–C2", "group": "CH(C)", "length_ang": 1.852, "bond_order": 0.78, "charge": -0.58, "angle_from_the_leaving_atom": 117}, {"atoms": "Si3–O4", "group": "O(C)", "length_ang": 1.685, "bond_order": 0.65, "charge": -0.77, "hydrogen_bonds_accepted": 0, "angle_from_the_leaving_atom": 97}, {"atoms": "Si3–O6", "group": "O(C)", "length_ang": 1.646, "bond_order": 0.74, "charge": -0.75, "hydrogen_bonds_accepted": 0, "angle_from_the_leaving_atom": 117}, {"atoms": "Si3–O12", "group": "OH", "length_ang": 2.51, "bond_order": 0.16, "charge": -0.9, "hydrogen_bonds_accepted": 2, "angle_from_the_leaving_atom": 76}]}, {"point": "intermediate 1", "what": "an adduct", "molecules": "SiC₅H₁₃O₄⁻ + 3 H₂O", "free_energy_at_25_C_kJ_per_mol": {"ωB97M-V": 20.0, "PBE0-D3(BJ)": 30.0, "r²SCAN-D4": 20.5, "LC-ωPBE-D3(BJ)": 28.1, "CCSD(T)": 21.0, "ωB97M-V in C-PCM": 24.5}, "energy_without_thermal_terms_by_ωB97M-V_kJ_per_mol": -61.3, "centre": "Si3", "centre's_charge": 1.73, "centre's_neighbours": [{"atoms": "Si3–O8", "group": "O(C), which leaves", "length_ang": 1.799, "bond_order": 0.51, "charge": -0.74, "hydrogen_bonds_accepted": 1}, {"atoms": "Si3–C2", "group": "CH(C)", "length_ang": 1.887, "bond_order": 0.73, "charge": -0.58, "angle_from_the_leaving_atom": 95}, {"atoms": "Si3–O4", "group": "O(C)", "length_ang": 1.692, "bond_order": 0.67, "charge": -0.76, "hydrogen_bonds_accepted": 0, "angle_from_the_leaving_atom": 89}, {"atoms": "Si3–O6", "group": "O(C)", "length_ang": 1.796, "bond_order": 0.52, "charge": -0.73, "hydrogen_bonds_accepted": 1, "angle_from_the_leaving_atom": 174}, {"atoms": "Si3–O10", "group": "OH", "length_ang": 1.712, "bond_order": 0.66, "charge": -0.88, "hydrogen_bonds_accepted": 1, "angle_from_the_leaving_atom": 86}]}, {"point": "saddle 2", "what": "Between the two ends of its descents, Si3–O8 breaks and H30 moves from O10 to O8.", "unstable_mode_per_cm": "148i", "that_mode_mostly_changes": ["Si3–O8"], "free_energy_at_25_C_kJ_per_mol": {"ωB97M-V": 40.6, "PBE0-D3(BJ)": 45.9, "r²SCAN-D4": 36.7, "LC-ωPBE-D3(BJ)": 47.9, "CCSD(T)": 46.1, "ωB97M-V in C-PCM": 46.4}, "energy_without_thermal_terms_by_ωB97M-V_kJ_per_mol": -28.5, "centre": "Si3", "centre's_charge": 1.76, "centre's_neighbours": [{"atoms": "Si3–O8", "group": "O(C), which leaves", "length_ang": 2.399, "bond_order": 0.19, "charge": -0.72, "hydrogen_bonds_accepted": 2}, {"atoms": "Si3–C2", "group": "CH(C)", "length_ang": 1.853, "bond_order": 0.77, "charge": -0.57, "angle_from_the_leaving_atom": 79}, {"atoms": "Si3–O4", "group": "O(C)", "length_ang": 1.663, "bond_order": 0.69, "charge": -0.72, "hydrogen_bonds_accepted": 1, "angle_from_the_leaving_atom": 82}, {"atoms": "Si3–O6", "group": "O(C)", "length_ang": 1.69, "bond_order": 0.65, "charge": -0.77, "hydrogen_bonds_accepted": 0, "angle_from_the_leaving_atom": 172}, {"atoms": "Si3–O10", "group": "OH", "length_ang": 1.659, "bond_order": 0.75, "charge": -0.9, "hydrogen_bonds_accepted": 0, "angle_from_the_leaving_atom": 79}]}, {"point": "the products' complex", "molecules": "SiC₄H₉O₃⁻ + CH₄O + 3 H₂O", "free_energy_at_25_C_kJ_per_mol": {"ωB97M-V": -15.2, "PBE0-D3(BJ)": -14.5, "r²SCAN-D4": -18.8, "LC-ωPBE-D3(BJ)": -10.1, "CCSD(T)": -16.4, "ωB97M-V in C-PCM": -13.6}, "energy_without_thermal_terms_by_ωB97M-V_kJ_per_mol": -87.6, "centre": "Si3", "centre's_charge": 1.75, "centre's_neighbours": [{"atoms": "Si3–O8", "group": "OH(C), which leaves", "length_ang": 3.668, "bond_order": 0, "charge": -0.65, "hydrogen_bonds_accepted": 1}, {"atoms": "Si3–C2", "group": "CH(C)", "length_ang": 1.856, "bond_order": 0.76, "charge": -0.6}, {"atoms": "Si3–O4", "group": "O(C)", "length_ang": 1.678, "bond_order": 0.65, "charge": -0.74, "hydrogen_bonds_accepted": 1}, {"atoms": "Si3–O6", "group": "O(C)", "length_ang": 1.663, "bond_order": 0.7, "charge": -0.76, "hydrogen_bonds_accepted": 0}, {"atoms": "Si3–O10", "group": "O", "length_ang": 1.591, "bond_order": 0.95, "charge": -1.03, "hydrogen_bonds_accepted": 3}]}], "barrier": {"at_25_C_kJ_per_mol": {"ωB97M-V": 69.3, "PBE0-D3(BJ)": 75.6, "r²SCAN-D4": 65.6, "LC-ωPBE-D3(BJ)": 77.2, "CCSD(T)": 75.2, "ωB97M-V in C-PCM": 74.2}, "range_over_the_methods_kJ_per_mol": 11.6, "that_range_as_percent_of_ωB97M-V's_barrier": 17, "by_ωB97M-V_it_runs": "from the separate reactants to saddle 1", "its_parts_by_ωB97M-V_kJ_per_mol": {"energy_in_a_vacuum": -30.5, "the_continuum": 30.5, "zero_point_energy": 10.5, "thermal_enthalpy": -3.2, "minus_T_times_entropy": 61.9}, "the_same_rise_by_the_structures'_B3LYP-D4_kJ_per_mol": 74.1}, "rates": [{"celsius": 25, "barrier_by_ωB97M-V_kJ_per_mol": 69.3, "log10_of_the_rate_per_second_with_1_mol_per_L_of_etchant": {"ωB97M-V": 0.7, "PBE0-D3(BJ)": -0.5, "r²SCAN-D4": 1.3, "LC-ωPBE-D3(BJ)": -0.7, "CCSD(T)": -0.4, "ωB97M-V in C-PCM": -0.2}, "log10_of_the_dilute_rate_constant_from_the_separate_reactants_by_ωB97M-V_L_per_mol_s": 0.7}, {"celsius": 80, "barrier_by_ωB97M-V_kJ_per_mol": 80.4, "log10_of_the_rate_per_second_with_1_mol_per_L_of_etchant": {"ωB97M-V": 1.0, "PBE0-D3(BJ)": 0.0, "r²SCAN-D4": 1.5, "LC-ωPBE-D3(BJ)": -0.2, "CCSD(T)": 0.1, "ωB97M-V in C-PCM": 0.2}}], "net_reaction": {"about": "That bond's reaction with the neutral reagent, between separate molecules in the continuum with no explicit water, each at 1 mol/L but for water, which is pure. Against eight measured equilibria, ωB97M-V's net reactions are 28 kJ/mol (109%) too favourable for the four in which HF replaces a borate's OH, and 6 (47%) off on average for the rest.", "smiles": "C=C[Si](OC)(OC)OC + O >> C=C[Si](O)(OC)OC + CO", "free_energy_at_25_C_kJ_per_mol": {"ωB97M-V": -8.8, "PBE0-D3(BJ)": -9.4, "r²SCAN-D4": -9.0, "LC-ωPBE-D3(BJ)": -8.6, "CCSD(T)": -7.7, "ωB97M-V in C-PCM": -9.4}, "energy_without_thermal_terms_by_ωB97M-V_kJ_per_mol": 3.9}, "starts_in_the_search": 8063, "series": ["C=C[Si:1](OC)(OC)[O:2]C with each etchant"], "structures_ang": {"the separate cluster": ["C 0.360 2.635 -0.658", "C 0.444 1.430 -1.245", "Si 0.008 -0.141 -0.389", "O -1.512 -0.654 -0.735", "C -2.718 0.021 -0.373", "O 1.040 -1.294 -0.922", "C 1.055 -2.662 -0.506", "O 0.057 0.018 1.246", "C 1.220 0.305 2.024", "H 0.592 3.562 -1.196", "H 0.056 2.748 0.388", "H 0.756 1.384 -2.297", "H -2.864 0.001 0.719", "H -2.700 1.071 -0.711", "H -3.559 -0.494 -0.856", "H 0.131 -3.175 -0.818", "H 1.155 -2.739 0.589", "H 1.916 -3.154 -0.979", "H 1.676 1.260 1.718", "H 0.919 0.377 3.079", "H 1.969 -0.497 1.921"], "the reactants' complex": ["C -1.940 0.478 3.094", "C -1.740 1.076 1.908", "Si -0.595 0.423 0.622", "O -1.405 -0.367 -0.568", "C -2.320 -1.454 -0.395", "O 0.256 1.618 -0.110", "C -0.285 2.751 -0.799", "O 0.486 -0.637 1.247", "C 1.500 -0.363 2.221", "O 2.124 -1.223 -2.518", "O 2.824 0.927 -1.172", "O 1.373 -2.729 -0.495", "O -0.275 -0.371 -3.188", "H -2.640 0.877 3.837", "H -1.411 -0.440 3.375", "H -2.303 1.993 1.688", "H -1.774 -2.380 -0.158", "H -2.870 -1.589 -1.336", "H -3.037 -1.239 0.414", "H -1.009 3.287 -0.165", "H 0.545 3.427 -1.045", "H -0.782 2.434 -1.729", "H 2.327 0.199 1.761", "H 1.091 0.214 3.064", "H 1.879 -1.324 2.594", "H 2.724 -1.582 -3.187", "H 1.968 1.185 -0.780", "H 2.606 0.102 -1.714", "H 1.040 -2.053 0.125", "H 1.690 -2.194 -1.292", "H -0.699 -0.338 -2.309", "H 0.656 -0.710 -2.992"], "saddle 1": ["C 2.734 -0.725 -0.101", "C 1.576 -0.575 -0.762", "Si -0.082 -0.700 0.054", "O 0.020 -2.084 1.009", "C 0.205 -3.385 0.479", "O -1.339 -1.131 -0.917", "C -1.681 -0.807 -2.253", "O -0.412 0.374 1.276", "C -1.227 0.088 2.411", "O -2.560 2.237 -0.291", "O 1.780 3.014 -0.626", "O -0.218 1.515 -1.120", "O 1.599 2.161 1.998", "H 3.707 -0.634 -0.598", "H 2.763 -0.935 0.975", "H 1.616 -0.361 -1.836", "H 1.136 -3.454 -0.111", "H 0.269 -4.102 1.312", "H -0.638 -3.680 -0.171", "H -0.787 -0.676 -2.883", "H -2.281 0.115 -2.295", "H -2.278 -1.635 -2.665", "H -0.712 -0.589 3.112", "H -2.181 -0.372 2.111", "H -1.439 1.038 2.923", "H -2.806 1.578 0.373", "H 0.956 2.417 -0.852", "H 1.480 3.925 -0.761", "H -1.640 1.937 -0.623", "H -0.220 1.380 -2.077", "H 0.899 1.502 1.799", "H 1.761 2.563 1.111"], "intermediate 1": ["C -1.949 0.638 1.549", "C -1.225 -0.298 0.916", "Si 0.006 -0.017 -0.487", "O -0.285 -0.829 -1.942", "C -0.343 -2.231 -2.128", "O 0.994 -1.351 0.199", "C 2.278 -1.676 -0.290", "O -0.840 1.428 -1.145", "C -2.102 1.354 -1.768", "O 1.374 0.998 -0.323", "O 1.292 -1.482 2.824", "O -0.546 3.800 0.022", "O 2.242 1.147 2.311", "H -2.601 0.399 2.398", "H -1.919 1.692 1.251", "H -1.318 -1.325 1.295", "H -0.881 -2.735 -1.309", "H -0.880 -2.433 -3.069", "H 0.661 -2.681 -2.205", "H 2.386 -1.444 -1.364", "H 2.464 -2.756 -0.157", "H 3.070 -1.125 0.250", "H -2.014 1.083 -2.836", "H -2.601 2.336 -1.705", "H -2.761 0.611 -1.285", "H 1.219 1.885 -0.677", "H 0.422 -1.453 3.249", "H 1.097 -1.464 1.839", "H -0.484 3.627 0.973", "H -0.666 2.895 -0.386", "H 1.945 0.270 2.635", "H 1.966 1.137 1.365"], "saddle 2": ["C 0.956 -2.626 -0.859", "C 0.288 -1.644 -0.234", "Si 1.000 0.045 0.032", "O 0.189 0.868 1.229", "C 0.703 2.002 1.919", "O 2.502 -0.242 0.751", "C 2.649 -0.973 1.956", "O -0.969 0.578 -1.231", "C -1.405 1.912 -1.191", "O 1.644 0.912 -1.228", "O -3.083 -0.702 -0.556", "O -0.648 -0.464 -3.587", "O -2.318 0.015 2.040", "H 1.977 -2.483 -1.236", "H 0.516 -3.615 -1.031", "H -0.730 -1.850 0.114", "H 0.781 2.870 1.244", "H 1.697 1.797 2.348", "H 0.008 2.250 2.735", "H 2.333 -2.024 1.833", "H 3.710 -0.963 2.250", "H 2.058 -0.531 2.777", "H -1.849 2.175 -0.209", "H -0.579 2.632 -1.367", "H -2.177 2.116 -1.961", "H -1.419 0.326 1.791", "H -2.210 -0.242 -0.855", "H -2.939 -1.647 -0.713", "H -0.169 -1.284 -3.398", "H 0.950 1.121 -1.872", "H -0.778 -0.039 -2.670", "H -2.689 -0.292 1.182"], "the products' complex": ["C -2.463 1.562 0.715", "C -1.850 1.335 -0.458", "Si -0.106 0.722 -0.621", "O -0.117 -0.763 -1.402", "C -0.648 -0.982 -2.707", "O 0.594 1.798 -1.678", "C 1.933 1.701 -2.156", "O 0.113 -1.555 2.245", "C -1.294 -1.651 2.419", "O 0.683 0.537 0.748", "O 0.706 2.416 2.610", "O 3.013 -0.807 0.456", "O 0.957 -2.914 -0.032", "H -3.499 1.917 0.777", "H -1.953 1.400 1.671", "H -2.426 1.519 -1.377", "H -0.488 -2.037 -2.974", "H -1.730 -0.770 -2.737", "H -0.143 -0.346 -3.453", "H 2.658 1.856 -1.339", "H 2.090 2.478 -2.918", "H 2.125 0.715 -2.612", "H -1.691 -0.790 2.986", "H -1.821 -1.700 1.450", "H -1.514 -2.571 2.982", "H 0.314 -0.731 1.708", "H -0.221 2.666 2.730", "H 0.684 1.716 1.892", "H 2.617 -1.673 0.247", "H 2.206 -0.238 0.577", "H 0.678 -2.607 0.862", "H 0.589 -2.205 -0.609"]}, "run_times": ["search by a learned potential (OrbMol-v2) plus a model of solvation (32 atoms): 626 s on 32 vCPUs (AMD EPYC).", "convergence of saddles, with the descents to their ends, by B3LYP-D4 in C-PCM water, in PySCF, 2 runs (32 atoms): 973 to 1,078 s each on 8 vCPUs (AMD EPYC).", "relaxation of the lowest candidates by B3LYP-D4 in C-PCM water, in PySCF, 4 runs (21 to 32 atoms): 194 to 654 s each on 8 vCPUs (AMD EPYC).", "vibrations by B3LYP-D4 in C-PCM water, in PySCF, 5 runs (32 atoms): 663 to 962 s each on 32 vCPUs (AMD EPYC, Intel Xeon).", "search by a learned potential (OrbMol-v2) plus a model of solvation, 3 runs (11 to 21 atoms): 182 to 298 s each on 16 vCPUs (AMD EPYC, Intel Xeon).", "vibrations by B3LYP-D4 in C-PCM water, in PySCF, 2 runs (18 to 21 atoms): 169 to 322 s each on 16 vCPUs (AMD EPYC).", "relaxation of the lowest candidates by B3LYP-D4 in C-PCM water, in PySCF, 4 runs (3 to 18 atoms): 15 to 244 s each on 4 vCPUs (AMD EPYC).", "vibrations by B3LYP-D4 in C-PCM water, in PySCF, 3 runs (3 to 11 atoms): 7 to 101 s each on 4 vCPUs (AMD EPYC).", "search by a learned potential (OrbMol-v2) plus a model of solvation, 2 runs (3 to 6 atoms): 10 to 13 s each on 4 vCPUs (AMD EPYC).", "def2-TZVPD single points in PySCF, in four functionals in SMD water, and in ωB97M-V also in C-PCM and a vacuum, 5 runs (32 atoms): 864 to 1,045 s each on 8 vCPUs (AMD EPYC).", "def2-TZVPD single points in PySCF, in four functionals in SMD water, and in ωB97M-V also in C-PCM and a vacuum, 5 runs (3 to 21 atoms): 18 to 331 s each on 4 vCPUs (AMD EPYC)."]}